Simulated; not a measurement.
{"formula": "CsDySnBr6", "space_group": "P312", "property": "band gap", "method": {"name": "HSE06, without phonons or spin–orbit coupling, but for the values that name the coupling", "program": "our DFT code"}, "notes": ["HSE06's band edges were sought on its k-mesh, at points where the ground state's bands lie at or near their edges, and where its own levels pointed to a narrower gap. So a place that symmetry doesn't fix is usually taken from those bands, and is only rough.", "Real 4f levels can lie within the gap, and absorb light below it.", "Coordinates of k are in the reciprocal axes of the conventional cell.", "The remaining notes are on the crystal's structure and ground state.", "Dy is calculated as trivalent, with its 4f electrons held in the core, so their moment and levels are left out. Its PAW file is pslibrary's, regenerated with an added f projector that was set by agreement with VASP.", "The ground state's values with spin–orbit coupling are our DFT code's without it, plus the changes that VASP finds in r²SCAN, since our DFT code can't add it with our PAW files that hold 4f electrons in the core."], "caution": "The crystal's structure or ground state is in some doubt; see the notes after the results.", "values": {"band_gap_eV": 4.18, "gap_type": "direct", "valence_top_at": "near k = (0.67, −0.33, 0.24)", "conduction_bottom_at": "near k = (0.67, −0.33, 0.24)", "least_direct_gap_eV": 4.18, "band_gap_with_spin_orbit_eV": 3.95, "least_direct_gap_with_spin_orbit_eV": 3.95}, "structure": {"cell": {"a": 7.553, "c": 7.444}, "sites": [["Cs", "1a", 0, 0, 0], ["Dy", "1d", "1/3", "2/3", 0.5], ["Sn", "1f", "2/3", "1/3", 0.5], ["Br", "6l", 0.0171, 0.3903, 0.2778]], "relaxed_in": "r²SCAN+rVV10", "starting_structure": "a calculated one from the Alexandria database"}, "ground_state": {"method": "r²SCAN+rVV10", "program": "our DFT code", "energy_above_hull_meV_per_atom": 51, "band_gap_eV": 3.66, "band_gap_with_spin_orbit_eV": 3.44, "magnetic_order_without_4f_moments": "none"}, "notes_on_the_results": {"notes": ["The gap with spin–orbit coupling is HSE06's, less the 0.23 eV that the coupling takes from the gap in VASP's r²SCAN on this structure. That is only an estimate, and may be too wide, since VASP's band edges weren't searched for. The least direct gap with it is estimated in the same way. The coupling can't be added in our DFT code, since our PAW files with 4f electrons in the core are only scalar-relativistic.", "The remaining notes are on the crystal's structure and ground state.", "The ground state's band edges weren't searched for again with spin–orbit coupling, so its gap with that may be too wide."], "on_the_method": {"known_error": "In our tests on ten ionic halides to which it gave 4 to 6 eV, HSE06 was 1.1 to 2.6 eV narrower than the measured band gap."}}, "run_times": {"this_property": ["Our DFT code, HSE06 single point with band energies (9 atoms, 3×3×3 k-mesh, bands at 6 k-points): 2.3 min on 16 vCPUs (Intel Xeon)."]}}